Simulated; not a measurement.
{"formula": "Hf3InB", "space_group": "Pm-3m", "property": "surface energy and work function", "of": {"face": "(1 1 1)", "terminations": ["B, with Hf3In at 1.32 Å beneath it as cut", "Hf3In, with B at 1.32 Å beneath it as cut"]}, "method": {"name": "r²SCAN on a slab", "program": "dft", "known_error": "In our r²SCAN tests, work functions were 0.2 eV too low on average and up to 0.7 (37 faces of 16 crystals), and five elements' mean surface energies within 21% of measurement; compounds' are untested."}, "notes": ["The surface stress is rough: in our test on one face of a metal, it went from 0.8 to 1.9 N/m with the mesh and the thickness.", "The cut breaks 16.5 Hf–Hf (3.24 Å), 16.5 Hf–In (3.24 Å) and 8.2 Hf–B (2.29 Å) bonds per nm², for the two new faces together.", "The slab's two sides differ, so its energy and stress are their means, and any pair of numbers is in the order of the terminations.", "The slab is bare and stoichiometric. A learned potential (PET-OMat) chose its cut and starting positions, from which r²SCAN relaxed it, with its middle held. A reconstruction may have been missed, and no other thickness was tried.", "The values leave out spin–orbit coupling."], "structure": {"cell": {"a": 4.585}, "sites": [["Hf", "3c", 0, 0.5, 0.5], ["In", "1a", 0, 0, 0], ["B", "1b", 0.5, 0.5, 0.5]], "relaxed_in": "r²SCAN", "starting_structure": "a calculated one from the Alexandria database", "slab": {"atoms": 30, "thickness_A": 15.9, "surface_cell": {"a": 6.48, "b": 6.48, "gamma": 60.0}}}, "values": {"mean_surface_energy_J_per_m2": 2.36, "work_function_eV": [5.2, 4.23], "mean_tensile_surface_stress_averaged_over_directions_N_per_m": 2.1, "outer_atoms_move_out_from_slab_middle_A": [{"B": -0.02}, {"In": -0.01, "Hf": -0.01}]}, "ground_state": {"method": "r²SCAN", "program": "dft", "energy_above_hull_meV_per_atom": 18, "magnetic_order": "none"}, "notes_on_the_results": {"notes": ["Another cut of this face gives 2.33 J/m²."]}, "run_times": {"this_property": ["The learned potential PET-OMat, first guess at the structure, which DFT may not use (5 atoms): 8 s on 4 vCPUs (Intel Xeon).", "The learned potential PET-OMat, screening and relaxations of candidate slabs, 3 runs (at most 112 atoms): from 25 s (1 face) to 1.9 min (7 faces) on 16 vCPUs (AMD EPYC), summing to 3.2 min.", "r²SCAN relaxation in a fixed cell, 5 runs (cell with vacuum): from 17 s (15 atoms, 64 k-points, 5 steps) to 3.6 min (60 atoms, 24 k-points, 9 steps) on 16 vCPUs, summing to 6.8 min.", "r²SCAN single point, 4 runs: from 19 s (5 atoms, 2,160 k-points) to 1.8 min (15 atoms, 144 k-points, cell with vacuum) on 4 vCPUs (Intel Xeon), summing to 4.5 min.", "r²SCAN single point, 5 runs: from 34 s (30 atoms, 81 k-points, cell with vacuum) to 2.0 min (60 atoms, 45 k-points, cell with vacuum) on 16 vCPUs, summing to 5.2 min.", "Together these used 4.4 vCPU-hours.", "These runs were for 5 cuts of its faces together."]}}